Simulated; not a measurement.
{"formula": "Al2O3", "space_group": "R-3c", "property": "a dopant's or impurity's charge states, levels and formation energy", "of": {"defect": "Na on Al's site"}, "series": ["Guests on Al's site in Al2O3 (R-3c)", "Na on Al's site in different crystals"], "results": {"r²SCAN": {"method": {"name": "r²SCAN supercell at one k-point, searched from several starting structures in PBEsol, corrected for its size, and set against HSE06's band edges, with the energies of the states that are stable or nearly so from a larger supercell of 190 atoms", "program": "VASP 6.6.1 for the supercells and the alignment of the band edges, and our DFT code for the host's permittivities, gap in HSE06 and competing phases, with our own scripts for the search, the relaxations and the size correction", "known_error": "As it's run here, against 16 measured levels of s and p elements on a site (12 in Si or Ge), this method was 0.09 eV off on average, or 7% of the gap (34% at worst), where guessing mid-gap is 31% off. That passed our mark. It gave no value for 2 more. The tests of the method as it's run here weren't blind: the calculation, and our rules for which values count, were refined after results on those cases had been seen, though nothing was fitted to them. Localised holes have come out as much as 0.8 eV too deep, which for Zn in Ga₂O₃ was 108% of the measured depth. Formation energies were checked only for 8 interstitial 3d metals in Si, and were 0.43 eV (16%) from measured ones on average, and mostly too low.", "formation_energies": "They are VASP's, all lowered by 0.03 eV, which is our DFT code's difference from it on single points at a charge of −2, each with its own elements. That is because VASP's PAW files here are lighter."}, "values": {"host_band_gap_in_HSE06_eV": 8.11, "stable_charges": [0, -1, -2], "further_charges_may_be_stable": true, "transition_levels": [{"charges": "0/-1", "above_valence_band_eV": null, "below_conduction_band_eV": null}, {"charges": "-1/-2", "rests_on": "the carrier's orbital in the distorted cell without it, which avoids self-interaction", "above_valence_band_eV": 2.51, "below_conduction_band_eV": 5.6, "kind": "hole localised at the defect"}], "formation_energy_with_fermi_level_at_valence_band_top_eV": {"0": null, "-1": 6.06, "-2": 8.57}, "formation_energy_with_fermi_level_in_mid_gap_eV": 0.46, "growth_for_these_energies": {"favours_the_defect": "most", "chemical_potentials_from_elements_at_0_K_eV": {"Na": -2.44, "Al": -6.62}, "in_equilibrium_with": ["O₂ gas at 1000 K and 1 bar", "solid NaAlO₂ from the Materials Project"]}, "unpaired_electrons": {"-1": 1, "-2": 0}, "capture_of_a_carrier": {"charge_before": -1, "captures": "electron", "zero_phonon_line_eV": 5.6, "relaxation_energy_eV": 1.41, "mean_phonon_energy_meV": 86, "huang_rhys_factor": 16.5, "classical_barrier_to_nonradiative_capture_eV": 3.1, "emission_peak_if_radiative_eV": 4.18, "emission_width_at_300_K_eV": 0.85}}, "bader_charges": {"method": "Bader's partition of r²SCAN's density in our DFT code, on VASP's structures and spins, in units of e. They are usually much smaller than formal charges.", "by_the_cell's_charge": {"−2": {"guest": 0.84, "atom_that_it_replaces": 2.6, "nearest_neighbours": [{"element": "O", "count": 6, "mean_charge": -1.72, "in_the_perfect_crystal": -1.73}]}}}, "second_code": {"method": "Our DFT code repeated the stable states in r²SCAN as single points on VASP's structures and spins, with its own PAW files and its own energies of the elements. It then searched each for a lower electronic state, with the spin free and the atoms held. The structures, the band edges, any change in a larger supercell and any hydrogen-like estimate are taken from the first calculation, so those aren't checked. For a localised carrier only the closed shell at its structure was repeated, since its energy is taken from that.", "levels_above_valence_band": {"(−1/−2)": {"VASP_eV": 2.51, "dft_eV": 2.48, "difference_as_percent_of_the_gap": -0.4}}, "formation_energy_from_the_elements_in_mid_gap": {"VASP_eV": 4.67, "dft_eV": 4.64, "difference_as_percent": -0.6}, "search_by_charge": {"−2": "It found no state more than 0.05 eV lower."}}}, "HSE06": {"method": {"name": "HSE06 supercell at one k-point, with the atoms relaxed from where r²SCAN left them after a search in PBEsol, and from its own state with a further hole, and corrected for its size, with r²SCAN's changes of energy in a larger supercell of 190 atoms", "program": "Our DFT code, after the semilocal runs in VASP 6.6.1, with our own scripts for the search, the relaxations and the size correction", "known_error": "As it's run here, against 18 measured levels of s and p elements on a site (13 in Si or Ge), this method was 0.08 eV off on average, or 9% of the gap (36% at worst), and mostly too high, where guessing mid-gap is 32% off. That passed our mark. The tests of the method as it's run here weren't blind: the calculation, and our rules for which values count, were refined after results on those cases had been seen, though nothing was fitted to them. It usually binds a localised hole less deeply than the study in r²SCAN does."}, "values": {"host_band_gap_eV": 8.12, "stable_charges": [0, -1, -2], "further_charges_may_be_stable": true, "transition_levels": [{"charges": "0/-1", "above_valence_band_eV": 1.21, "below_conduction_band_eV": 6.91}, {"charges": "-1/-2", "above_valence_band_eV": 1.57, "below_conduction_band_eV": 6.55}], "capture_of_a_carrier": {"charge_before": -1, "captures": "electron", "zero_phonon_line_eV": 6.55, "relaxation_energy_eV": 1.53, "mean_phonon_energy_meV": 85, "huang_rhys_factor": 18.0, "classical_barrier_to_nonradiative_capture_eV": 4.11, "emission_peak_if_radiative_eV": 5.02, "emission_width_at_300_K_eV": 0.88}}}, "DD-RSH-CAM": {"method": {"name": "DD-RSH-CAM supercell at one k-point, with the atoms relaxed from where r²SCAN left them after a search in PBEsol, and from its own state with a further hole, and corrected for its size, with r²SCAN's changes of energy in a larger supercell of 190 atoms", "program": "Our DFT code, after the semilocal runs in VASP 6.6.1, with our own scripts for the search, the relaxations and the size correction", "known_error": "As it's run here, against 16 measured levels of s and p elements on a site (13 in Si or Ge), this method was 0.10 eV off on average, or 10% of the gap (42% at worst), and mostly too high, where guessing mid-gap is 31% off. That passed our mark. It gave no value for 2 more. The tests of the method as it's run here weren't blind: the calculation, and our rules for which values count, were refined after results on those cases had been seen, though nothing was fitted to them. Localised holes have come out over 1 eV too deep, which for Li in MgO is over 150% of the measured depth."}, "values": {"host_band_gap_eV": 9.99, "stable_charges": [0, -1, -2], "further_charges_may_be_stable": true, "transition_levels": [{"charges": "0/-1", "above_valence_band_eV": 2.56, "below_conduction_band_eV": 7.43}, {"charges": "-1/-2", "above_valence_band_eV": 2.89, "below_conduction_band_eV": 7.1}], "capture_of_a_carrier": {"charge_before": -1, "captures": "electron", "zero_phonon_line_eV": 7.1, "relaxation_energy_eV": 1.7, "mean_phonon_energy_meV": 85, "huang_rhys_factor": 20.0, "classical_barrier_to_nonradiative_capture_eV": 4.27, "emission_peak_if_radiative_eV": 5.39, "emission_width_at_300_K_eV": 0.93}}}}, "agreement": "The functionals r²SCAN, HSE06 and DD-RSH-CAM agree that this defect can turn negative (an acceptor level), and that it is stable at a charge of 0, −1 and −2. A level counts here however deep it is, and needn't dope the crystal. Further charges may be stable in each. Of the levels that can be compared, (−1/−2) differs most: r²SCAN, HSE06 and DD-RSH-CAM put it 31%, 19% and 29% of the way up their gaps, and differ by 12% of the gap. Levels that aren't settled in r²SCAN are left out of this comparison, and may differ more. These results aren't independent: the hybrids start from r²SCAN's structures and spins, from each other's, or from their own with a further hole, and try no other charge, and r²SCAN takes HSE06's band edges.", "formation_energy_from_the_elements_in_mid_gap": {"about": "The guest comes from its element at 0 K, and any atom that it replaces returns to its own, so no compound limits their chemical potentials. The Fermi level is in the middle of HSE06's gap, and each method has its own lowest charge there. The elements have r²SCAN's structures and magnetic orders in each method, but for weak moments and moves worth under 0.05 eV, and any change that r²SCAN found in a larger supercell is added in each, unless the notes on HSE06 say otherwise. Unless it's noted otherwise, the r²SCAN and rev-vdW-DF2 values are VASP's, shifted by our DFT code's difference from it on single points in r²SCAN. The HSE06 value comes from the same code and supercells as its levels, with no dispersion forces. The rev-vdW-DF2 value comes from single points in VASP on r²SCAN's structures and spins, at each charge within 0.5 eV of the lowest in r²SCAN. HSE06's and rev-vdW-DF2's formation energies haven't been checked against measurements.", "r²SCAN": {"program": "VASP, shifted towards our DFT code", "charge": -2, "energy_eV": 4.64}, "HSE06": {"program": "our DFT code", "charge": -2, "energy_eV": 4.58, "by_charge_with_fermi_level_at_valence_band_top_eV": {"0": 9.91, "−1": 11.12, "−2": 12.7}}, "rev-vdW-DF2": {"program": "VASP, shifted towards our DFT code", "charge": -2, "energy_eV": 4.72}, "agreement": {"on_the_sign": "they agree", "spread_eV": 0.14, "spread_as_percent_of_the_mean_size": 3}}, "explaining_quantities": {"about": "These are for the first supercell, and the charges that came out stable, except those whose energy is only an estimate. Each functional relaxes from the last one's structure, and stops once it's predicted to gain under 8 meV more (16 in r²SCAN, after its first step), so distances may be a few hundredths of an Å off its own minimum, or still the last one's. One k-point can split bonds that should be equal, by as much as 6% for a soft centre in a narrow gap, and so a splitting of that size doesn't show a real distortion. A guest's move off its site may be false too. Orbitals are Kohn–Sham ones at the supercell's one k-point, which misses the band edges, and count from that functional's own valence-band top with no correction for the cell's charge, so they aren't transition levels. The nearest atoms needn't all be bonded.", "host_band_edges_on_r²SCAN's_structure_with_the_mean_potentials_aligned": {"r²SCAN": {"valence_band_top_eV": 0.0, "conduction_band_bottom_eV": 7.15}, "HSE06": {"valence_band_top_eV": -0.88, "conduction_band_bottom_eV": 7.23}}, "host_static_permittivity_in_r²SCAN_principal_values": [9.4, 9.4, 11.4], "r²SCAN": {"moments_and_shares": "within VASP's atomic spheres", "nearest_atoms_of_the_replaced_atom_Å": {"O": [1.86, 1.86, 1.86, 1.97, 1.97, 1.97]}, "by_charge": {"-1": {"nearest_atoms_Å": {"O": [2.03, 2.04, 2.07, 2.2, 2.2, 2.24]}, "guest_off_its_site_Å": 0.17, "largest_move_of_a_host_atom_Å": 0.33, "percent_of_the_trapped_carrier_on_the_guest": 2}, "-2": {"nearest_atoms_Å": {"O": [2.03, 2.03, 2.03, 2.2, 2.2, 2.2]}, "guest_off_its_site_Å": 0.13, "largest_move_of_a_host_atom_Å": 0.24, "the_cell's_moment_μB": 0, "highest_filled_orbital": {"eV": 0.64, "percent_on_the_guest": 1}, "lowest_empty_orbital": {"eV": 8.26, "percent_on_the_guest": 0}}}}, "HSE06": {"moments_and_shares": "Hirshfeld's and Voronoi's, in our DFT code", "nearest_atoms_of_the_replaced_atom_Å": {"O": [1.86, 1.86, 1.86, 1.97, 1.97, 1.97]}, "by_charge": {"0": {"nearest_atoms_Å": {"O": [2.04, 2.1, 2.11, 2.2, 2.23, 2.24]}, "guest_off_its_site_Å": 0.19, "largest_move_of_a_host_atom_Å": 0.36, "the_cell's_moment_μB": 2, "moment_on_the_guest_μB": 0.03, "highest_filled_orbital": {"eV": 0.32, "percent_on_the_guest": 2}, "lowest_empty_orbital": {"eV": 1.85, "percent_on_the_guest": 3}}, "-1": {"nearest_atoms_Å": {"O": [2.03, 2.04, 2.09, 2.2, 2.21, 2.25]}, "guest_off_its_site_Å": 0.18, "largest_move_of_a_host_atom_Å": 0.35, "the_cell's_moment_μB": 1, "moment_on_the_guest_μB": 0.01, "highest_filled_orbital": {"eV": 0.43, "percent_on_the_guest": 2}, "lowest_empty_orbital": {"eV": 2.12, "percent_on_the_guest": 2}}, "-2": {"nearest_atoms_Å": {"O": [2.03, 2.03, 2.03, 2.21, 2.21, 2.21]}, "guest_off_its_site_Å": 0.15, "largest_move_of_a_host_atom_Å": 0.24, "the_cell's_moment_μB": 0, "highest_filled_orbital": {"eV": 0.54, "percent_on_the_guest": 2}, "lowest_empty_orbital": {"eV": 9.25, "percent_on_the_guest": 0}}}}, "DD-RSH-CAM": {"moments_and_shares": "Hirshfeld's and Voronoi's, in our DFT code", "nearest_atoms_of_the_replaced_atom_Å": {"O": [1.86, 1.86, 1.86, 1.97, 1.97, 1.97]}, "by_charge": {"0": {"nearest_atoms_Å": {"O": [2.04, 2.1, 2.11, 2.18, 2.2, 2.21]}, "guest_off_its_site_Å": 0.14, "largest_move_of_a_host_atom_Å": 0.32, "the_cell's_moment_μB": 2, "moment_on_the_guest_μB": 0.04, "highest_filled_orbital": {"eV": 0.26, "percent_on_the_guest": 2}, "lowest_empty_orbital": {"eV": 4.58, "percent_on_the_guest": 5}}, "-1": {"nearest_atoms_Å": {"O": [2.03, 2.04, 2.1, 2.2, 2.21, 2.23]}, "guest_off_its_site_Å": 0.16, "largest_move_of_a_host_atom_Å": 0.33, "the_cell's_moment_μB": 1, "moment_on_the_guest_μB": 0.02, "highest_filled_orbital": {"eV": 0.34, "percent_on_the_guest": 2}, "lowest_empty_orbital": {"eV": 4.87, "percent_on_the_guest": 4}}, "-2": {"nearest_atoms_Å": {"O": [2.04, 2.03, 2.04, 2.21, 2.21, 2.21]}, "guest_off_its_site_Å": 0.15, "largest_move_of_a_host_atom_Å": 0.24, "the_cell's_moment_μB": 0, "highest_filled_orbital": {"eV": 0.46, "percent_on_the_guest": 2}, "lowest_empty_orbital": {"eV": 11.21, "percent_on_the_guest": 0}}}}}, "structure": {"host": {"relaxed_in": "r²SCAN", "relaxed_by": "our DFT code", "cell": {"a": 4.759, "c": 12.996}, "sites": [["Al", "12c", 0, 0, 0.1481], ["O", "18e", 0.3064, 0, 0.25]], "starting_structure": "a measured one from the Crystallography Open Database"}, "defect_in_r²SCAN": {"supercell_vectors_Å": [[-4.759, -8.244, 0.0], [-9.519, 0.0, 0.0], [-4.759, -2.748, -8.664]], "the_16_nearest_atoms_from_the_guest_by_charge_Å": {"-1": [["O", -1.89, 0.19, -0.73], ["O", 1.05, 1.59, -0.72], ["O", 0.85, -1.74, -0.72], ["O", 1.53, 0.06, 1.58], ["O", -0.76, -1.31, 1.59], ["O", -0.8, 1.36, 1.59], ["Al", -0.01, 0.05, 2.69], ["Al", 2.31, 1.4, 0.65], ["Al", -2.34, 1.38, 0.64], ["Al", -0.05, -2.7, 0.73], ["O", -1.46, -2.69, -0.67], ["Al", -2.42, -1.31, -1.5], ["Al", 0.0, 2.79, -1.51], ["O", 3.1, 0.14, -0.68], ["Al", 2.46, -1.34, -1.57], ["O", -0.92, -1.31, -2.81]], "-2": [["O", 0.82, -1.69, -0.77], ["O", 1.06, 1.56, -0.77], ["O", -1.88, 0.14, -0.77], ["O", 1.55, 0.03, 1.56], ["O", -0.8, 1.33, 1.56], ["O", -0.75, -1.36, 1.56], ["Al", 0.0, 0.0, 2.66], ["Al", 0.01, -2.69, 0.6], ["Al", -2.34, 1.34, 0.6], ["Al", 2.32, 1.36, 0.6], ["Al", 2.38, -1.39, -1.55], ["Al", -2.39, -1.36, -1.55], ["Al", 0.01, 2.75, -1.55], ["O", -1.47, -2.74, -0.71], ["O", 3.11, 0.11, -0.71], ["O", -1.64, 2.64, -0.71]]}}}, "notes": {"on all the methods": ["Charges from 0 to −2 were calculated, in a supercell of 80 atoms whose images lie 9.5 Å apart. There, at one mean-value k-point, away from Γ, VASP relaxed 34 defect structures with PBEsol, and then, with r²SCAN, the best at each charge that the defect held. A relaxation stops, often at its first step in the second functional, once it is predicted to gain under 4 meV more in the first or 8 meV in the second (16 after its first step), and that gain is counted. One that runs out of steps may have up to 50 meV left. The size correction (after Kumagai and Oba) uses a static permittivity of 9.4 to 11.4 by axis. Of the structures in PBEsol, 16 began from random distortions, at charges of 0 and −2. Where PBEsol left other forms near the best there, the lowest few were relaxed in r²SCAN too. That stage found no clearly lower state that is counted.", "Only the nearest neighbours are listed, so longer bonds may be left out.", "Every value leaves out spin–orbit coupling, which in r²SCAN hardly changes the host's gap.", "The host was relaxed with its symmetry kept. On a coarser k-mesh that both codes took, VASP's gap with the supercell's PAW files differs from our DFT code's in HSE06 by −0.025 eV (−0.3%), and in DD-RSH-CAM by −0.117 eV (−1.2%). The conduction-band bottom is set by our DFT code's gap, so depths below it from VASP's cells would change by as much against VASP's own.", "DD-RSH-CAM's share of exact exchange comes from the electronic permittivity in r²SCAN, and wasn't made self-consistent. Fitted to the screening in the random-phase approximation on r²SCAN's bands, its inverse range is 1.56 Å⁻¹.", "The search can still miss a lower structure. In 91 settled defects of a random sample, twelve further random starting structures at each charge that they held lowered the least energy at some Fermi level by over 0.1 eV in 11, in r²SCAN's first supercell. The median of those falls was 0.4 eV (17% of the gap), and the largest 1.9 eV. Counting unstable charges too, 27 of 424 states fell by over 0.1 eV. This record's values include no such further random structures.", "To scale any error here, 0.1 eV is 1.2% of this crystal's gap in HSE06. The tests and other runs of ours that the methods' notes cite mostly used earlier builds of the programs."], "on r²SCAN": ["Aligned by the mean electrostatic potential, HSE06's valence-band top lies 0.88 eV below r²SCAN's, and its conduction-band bottom 0.07 eV above r²SCAN's, whose gap is 7.15 eV with the supercell's settings. Unless it is said below, a deep level stays put while those edges move, so its depth changes by that edge's shift.", "With r²SCAN, VASP also relaxed the states that are stable or nearly so in a larger supercell, of 190 atoms whose images lie 12.7 Å apart, and corrected them likewise. That changed their energies by +0.08 eV at 0, −0.01 eV at −1 with the hole trapped and −0.14 eV at −2. The results include those changes, while the structures are the first cell's. Any other charge takes the change of the nearest one that was repeated without a trapped carrier. Counting from the valence-band top, the first cell alone gave (0/−1) not settled; (−1/−2) at 2.63 eV. A still larger cell might move (−1/−2) and the formation energy by up to as much again, either way.", "The level (0/−1) isn't given: a further hole may well be held like the one before it, but this method can't show how deeply. At the level (−1/−2) the hole is localised on a single O (one with 3 Al and 1 Na neighbours). Its energy is taken from the orbital that it empties, in the distorted cell with that orbital filled, since r²SCAN would spread it out, and moves with the valence-band top from r²SCAN to HSE06. It isn't known whether the defect can turn positive.", "At a charge of −2, it has 6 O at 2.03 to 2.20 Å, where Al had 6 O at 1.86 to 1.97 Å. At a charge of −1 the defect has the localised hole. 66% of its orbital is on one O, with 22% on another O nearby. The first O's 3 bonds to Al, of 1.77 to 1.88 Å, lengthen by between 0.06 and 0.09 Å, and its bond to Na, of 2.03 Å, lengthens by 0.04 Å.", "At a charge of 0 it or the atoms near it can rearrange, but the best such structure that was found misses being stable by 0.50 eV where it comes nearest: it has 6 O at 1.95 to 2.32 Å, where Al had 6 O at 1.86 to 1.97 Å, and lies 0.3 Å off the site, and one O atom has moved 0.9 Å off its site, and two O have formed a bond of 1.54 Å.", "At a charge of −1 the defect can capture an electron from the conduction-band bottom, which frees 5.60 eV. The atoms then move, by 1.3 amu^½ Å in mass-weighted distance, and give 1.41 eV to phonons, so the emission peaks at 4.18 eV. That relaxation includes its change of −0.06 eV from the first supercell to the larger one in r²SCAN, since that cell changed the two charges' energies unequally. Of the first supercell's 1.47 eV, 0.48 eV is the correction for the cell's size, mostly for the ions' polarisation beyond it. The motion and its forces are only those within the cell. By the forces that set off that motion, the phonons' mean energy is 86 meV, and so the Huang–Rhys factor is 17. That makes the band 0.82 eV wide at half its height in the cold, and 0.85 eV at 300 K. The two states' parabolas cross 3.1 eV up, which is the classical barrier to capture without light. Any error in HSE06's gap passes into these energies. Stiff modes rule the phonons' mean energy, so the Huang–Rhys factor is a lower bound. In our tests of an earlier version of this method in GaN, emission peaks were 0.15 to 0.9 eV too low, or 4 to 26% of its gap.", "These further numbers aren't settled. By r²SCAN's own states, at 0, −1 and −2, without the trapped one, (0/−1) lies 0.31 eV above the valence-band top.", "By this method a hole also traps itself in the perfect crystal, by 0.80 eV, so no more than the rest of its depth binds it to the defect.", "These numbers aren't settled, and are only for information. With the Fermi level at the valence-band top, the formation energy came out at 5.86 eV or less at a charge of 0. A bound isn't a run's energy, but that of the next charge with a weakly bound carrier added.", "O₂ is taken as no richer than at 1000 K and 1 bar, and all else is at 0 K. With the Fermi level less than 3.82 eV below the conduction-band bottom its energy is below zero, so it would form until it had pushed the Fermi level back.", "HSE06 often makes so wide a gap too narrow, by a few tenths of an eV or, in the widest, by over 2 eV, so levels may lie further from one edge or both than is given, and one just inside the true gap may be missed. The edges' error also passes into the formation energies of charged states, and of those with a shallow or localised carrier.", "The chemical potentials rest on energies at 0 K in r²SCAN, by our DFT code, of the elements, the host and any competing phases, each relaxed within its symmetry and searched for lower magnetic states in small cells. Those phases were picked from lists of known and predicted crystals by earlier calculations and learned potentials' estimates, so one may have been missed. Unmeasured cells that seem to be only the host with a little of the guest weren't counted."], "on HSE06": ["Our DFT code then relaxed the perfect cell and five of the defect's structures in HSE06, on the same lattice. The perfect cell's atoms hardly moved. The valence-band top and the gap of 8.12 eV are HSE06's by our DFT code for the crystal's own cell, whose atoms were relaxed likewise, but on a k-mesh and with its symmetry kept. That widened the gap by 0.01 eV.", "At each structure's end our DFT code searched for a lower electronic state, with the net spin free. The atoms were held in that search, so it can miss a state that is lower only once they have moved. For the states that count it found none more than 0.03 eV lower.", "At a charge of 0 the defect was also relaxed from this hybrid's state at a charge of −1, with a further hole put on another O nearby, which gave the state that counts, whose gain on relaxing is from there. It takes the larger supercell's change at −1, whatever is said of its own charge.", "With r²SCAN, VASP also relaxed the states that are stable or nearly so in a larger supercell, of 190 atoms whose images lie 12.7 Å apart, and corrected them likewise. That changed their energies by +0.08 eV at 0, −0.01 eV at −1 and −0.14 eV at −2. HSE06 wasn't run in that cell, and its energies at those charges are given the same changes. A still larger cell might move a level by up to as much again, either way. Any other charge takes the change of the nearest one that was repeated without a trapped carrier. Where its own hole is spread and not trapped, that state takes the change of the one without it.", "As the Fermi level rises through the gap, the defect's charge goes from 0 to −1, then −2. (0/−1) lies 1.21 eV above the valence-band top and 6.91 eV below the conduction-band bottom. (−1/−2) lies 1.57 eV above the valence-band top and 6.55 eV below the conduction-band bottom. No positive state was found to be stable in the gap.", "Counting from the valence-band top, the study from r²SCAN's energies, in HSE06's gap of 8.11 eV on r²SCAN's structure, has (0/−1) not settled; (−1/−2) at 2.51 eV. That study's energy at a charge of −1 isn't plain r²SCAN's, whose self-interaction tends to spread a carrier. The trapped hole's energy is taken from its orbital, as calculated in the same structure without that carrier.", "At a charge of −2, it has 6 O at 2.03 to 2.21 Å, where Al had 6 O at 1.86 to 1.97 Å. At a charge of −1, with one unpaired electron and 84% of the atoms' spin on two O, it has 6 O at 2.03 to 2.25 Å, where Al had 6 O at 1.86 to 1.97 Å. At a charge of 0, with two unpaired electrons and 85% of the atoms' spin on four O, it has 6 O at 2.04 to 2.24 Å, where Al had 6 O at 1.86 to 1.97 Å.", "The defect's own relaxation in HSE06 gained 0.81 eV at 0, 0.01 eV at −1 and 0.00 eV at −2. With self-interaction taken out, the study in r²SCAN traps a hole 2.51 eV from the valence-band top, at a charge of −1. Methods can differ by half an eV or more on such a carrier, even on one structure.", "At a charge of −1 the defect can capture an electron from the conduction-band bottom, which frees 6.55 eV. The atoms then move, by 1.4 amu^½ Å in mass-weighted distance, and give 1.53 eV to phonons, so the emission peaks at 5.02 eV. Of that relaxation, 0.46 eV is the correction for the cell's size, mostly for the ions' polarisation beyond it. The motion and its forces are only those within the cell. By the forces that set off that motion, the phonons' mean energy is 85 meV, and so the Huang–Rhys factor is 18. That makes the band 0.85 eV wide at half its height in the cold, and 0.88 eV at 300 K. The two states' parabolas cross 4.1 eV up, which is the classical barrier to capture without light. Any error in HSE06's gap passes into these energies. Stiff modes rule the phonons' mean energy, so the Huang–Rhys factor is a lower bound. This hybrid's light, as it's calculated here, wasn't checked against measurement.", "No run was made at a positive charge, since the search stops where PBEsol shows no level of the defect's own for more holes, so such a state isn't ruled out.", "HSE06 often makes so wide a gap too narrow, by a few tenths of an eV or, in the widest, by over 2 eV, so levels may lie further from one edge or both than is given, and one just inside the true gap may be missed.", "The search can miss holes that are trapped on separate anions, and the hybrid was given a further start for them only where its notes say so, on one choice of atoms. So a state with several holes may lie lower than any here, by some tenths of an eV or more, which would move or add levels on the valence band's side.", "A further hole began with its spin parallel to the others. "], "on DD-RSH-CAM": ["Our DFT code then relaxed the perfect cell and five of the defect's structures in DD-RSH-CAM, on the same lattice. The perfect cell's atoms hardly moved. The valence-band top and the gap of 9.99 eV are DD-RSH-CAM's by our DFT code for the crystal's own cell, whose atoms were relaxed likewise, but on a k-mesh and with its symmetry kept. That widened the gap by 0.01 eV. DD-RSH-CAM's share of exact exchange falls from 100% at short range to 32% at long range, which is the inverse of the crystal's electronic permittivity, and is half way between at 0.3 Å.", "At each structure's end our DFT code searched for a lower electronic state, with the net spin free. The atoms were held in that search, so it can miss a state that is lower only once they have moved. For the states that count it found none more than 0.03 eV lower.", "At a charge of 0 the defect was also relaxed from this hybrid's state at a charge of −1, with a further hole put on another O nearby, which gave the state that counts, whose gain on relaxing is from there. It takes the larger supercell's change at −1, whatever is said of its own charge.", "With r²SCAN, VASP also relaxed the states that are stable or nearly so in a larger supercell, of 190 atoms whose images lie 12.7 Å apart, and corrected them likewise. That changed their energies by +0.08 eV at 0, −0.01 eV at −1 and −0.14 eV at −2. DD-RSH-CAM wasn't run in that cell, and its energies at those charges are given the same changes. A still larger cell might move a level by up to as much again, either way. Any other charge takes the change of the nearest one that was repeated without a trapped carrier. Where its own hole is spread and not trapped, that state takes the change of the one without it.", "As the Fermi level rises through the gap, the defect's charge goes from 0 to −1, then −2. (0/−1) lies 2.56 eV above the valence-band top and 7.43 eV below the conduction-band bottom. (−1/−2) lies 2.89 eV above the valence-band top and 7.10 eV below the conduction-band bottom. No positive state was found to be stable in the gap.", "Counting from the valence-band top, the study from r²SCAN's energies, in HSE06's gap of 8.1 eV, has (0/−1) not settled; (−1/−2) at 2.51 eV. That puts (−1/−2) 5.60 eV below HSE06's conduction-band bottom. That study's energy at a charge of −1 isn't plain r²SCAN's, whose self-interaction tends to spread a carrier. The trapped hole's energy is taken from its orbital, as calculated in the same structure without that carrier.", "At a charge of −2, it has 6 O at 2.03 to 2.21 Å, where Al had 6 O at 1.86 to 1.97 Å. At a charge of −1, with one unpaired electron and 73% of the atoms' spin on one O, it has 6 O at 2.03 to 2.23 Å, where Al had 6 O at 1.86 to 1.97 Å. At a charge of 0, with two unpaired electrons and 76% of the atoms' spin on two O, it has 6 O at 2.04 to 2.21 Å, where Al had 6 O at 1.86 to 1.97 Å.", "The defect's own relaxation in DD-RSH-CAM gained 0.69 eV at 0, 0.03 eV at −1 and 0.01 eV at −2. With self-interaction taken out, the study in r²SCAN traps a hole 2.51 eV from the valence-band top, at a charge of −1. Methods can differ by half an eV or more on such a carrier, even on one structure.", "At a charge of −1 the defect can capture an electron from the conduction-band bottom, which frees 7.10 eV. The atoms then move, by 1.5 amu^½ Å in mass-weighted distance, and give 1.70 eV to phonons, so the emission peaks at 5.39 eV. Of that relaxation, 0.48 eV is the correction for the cell's size, mostly for the ions' polarisation beyond it. The motion and its forces are only those within the cell. By the forces that set off that motion, the phonons' mean energy is 85 meV, and so the Huang–Rhys factor is 20. That makes the band 0.90 eV wide at half its height in the cold, and 0.93 eV at 300 K. The two states' parabolas cross 4.3 eV up, which is the classical barrier to capture without light. Any error in DD-RSH-CAM's gap passes into these energies. Stiff modes rule the phonons' mean energy, so the Huang–Rhys factor is a lower bound. This hybrid's light, as it's calculated here, wasn't checked against measurement.", "No run was made at a positive charge, since the search stops where PBEsol shows no level of the defect's own for more holes, so such a state isn't ruled out.", "In our tests on oxides of Zn, Cd or main-group metals, DD-RSH-CAM's gap was usually wider than the measured one, in nine of them by 0.7 eV on average. So this gap may be too wide, and levels may lie nearer one edge or both than is given.", "The search can miss holes that are trapped on separate anions, and the hybrid was given a further start for them only where its notes say so, on one choice of atoms. So a state with several holes may lie lower than any here, by some tenths of an eV or more, which would move or add levels on the valence band's side.", "A further hole began with its spin parallel to the others. "]}, "run_times": ["HSE06 single point, with a search for lower states, in our DFT code (80 atoms): 145 s on 8 vCPUs (AMD EPYC).", "HSE06 relaxation, with a search for lower states, in our DFT code, 5 runs (80 atoms): 60 to 1,111 s each on 8 vCPUs (AMD EPYC, Intel Xeon).", "HSE06 band edges of the host in our DFT code (10 atoms): 10 s on 16 vCPUs (AMD EPYC).", "HSE06 relaxation of the host's own cell in our DFT code (10 atoms): 27 s on 8 vCPUs (Intel Xeon).", "HSE06 band edges of the host in our DFT code (10 atoms): 23 s on 8 vCPUs (AMD EPYC).", "HSE06 relaxation, with a search for lower states, in our DFT code (80 atoms): 16 s on one H200.", "DD-RSH-CAM single point, with a search for lower states, in our DFT code (80 atoms): 190 s on 8 vCPUs (AMD EPYC).", "DD-RSH-CAM relaxation, with a search for lower states, in our DFT code, 6 runs (80 atoms): 142 to 1,658 s each on 8 vCPUs (AMD EPYC, Intel Xeon).", "DD-RSH-CAM band edges of the host in our DFT code (10 atoms): 16 s on 16 vCPUs (AMD EPYC).", "DD-RSH-CAM relaxation of the host's own cell in our DFT code (10 atoms): 128 s on 8 vCPUs (Intel Xeon).", "DD-RSH-CAM band edges of the host in our DFT code (10 atoms): 110 s on 8 vCPUs (Intel Xeon).", "HSE06 single point, with a search for lower states, in our DFT code (80 atoms): 12 s on one H200.", "DD-RSH-CAM single point, with a search for lower states, in our DFT code (80 atoms): 15 s on one H200.", "HSE06 single point of a reference in our DFT code, 2 runs (1 atoms): 11 to 18 s each on 8 vCPUs (AMD EPYC).", "r²SCAN single point, with a search for lower states, in our DFT code, 3 runs (80 atoms): 41 to 42 s each on 8 vCPUs (AMD EPYC, Intel Xeon).", "r²SCAN single point of a reference in our DFT code, 2 runs (1 atoms): 3 to 4 s each on 8 vCPUs (AMD EPYC)."]}